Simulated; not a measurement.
{"formula": "WMn2B4", "space_group": "Immm", "property": "Raman spectrum", "method": {"name": "harmonic modes at Γ, from force constants by displacements in r²SCAN", "program": "The DFT code, with our own scripts for the modes and their symmetries", "known_error": "In our tests on 8 metals, half of 23 measured Raman lines were met within 2.1%, but three were 13 to 15% off."}, "notes": ["Only a few kinds of bond are examined in naming a mode's motion, so it may also stretch others.", "The lines' areas aren't calculated.", "Scattering by magnons is left out.", "The k-points can move a metal's low modes far: in our tests a denser mesh raised one by half in one metal, and made a large imaginary one real in another.", "The values leave out spin–orbit coupling.", "The remaining notes are on the crystal's structure and ground state.", "r²SCAN can give a metal moments that are too large, or that the real one lacks, and can choose the wrong order."], "caution": "Some of these results are doubtful; see the notes after them.", "values": {"lines_allowed_by_symmetry": 9, "strongest_line_cm-1": null, "strongest_line_percent_of_area": null, "strongest_line_efficiency_1e-9_per_cm_per_sr": null, "total_efficiency_1e-9_per_cm_per_sr": null, "lines": [{"frequency_cm-1": 228, "symmetry": "B3g", "kinetic_energy_and_motion": "Mn 91%"}, {"frequency_cm-1": 228, "symmetry": "B2g", "kinetic_energy_and_motion": "Mn 96%"}, {"frequency_cm-1": 328, "symmetry": "Ag", "kinetic_energy_and_motion": "Mn 99%"}, {"frequency_cm-1": 475, "symmetry": "B2g", "kinetic_energy_and_motion": "B 96%"}, {"frequency_cm-1": 498, "symmetry": "B3g", "kinetic_energy_and_motion": "B 94%"}, {"frequency_cm-1": 575, "symmetry": "Ag", "kinetic_energy_and_motion": "B 100%"}, {"frequency_cm-1": 608, "symmetry": "B3g", "kinetic_energy_and_motion": "B 98%"}, {"frequency_cm-1": 755, "symmetry": "Ag", "kinetic_energy_and_motion": "B 99%; stretches B–B"}, {"frequency_cm-1": 816, "symmetry": "B2g", "kinetic_energy_and_motion": "B 100%; stretches B–B"}], "optical_modes_by_where_symmetry_allows_them": {"Raman": "3Ag + 3B2g + 3B3g", "infrared": "3B1u + 3B2u + 3B3u"}}, "structure": {"cell": {"a": 3.008, "b": 3.087, "c": 12.868}, "sites": [["W", "2a", 0, 0, 0], ["Mn", "4j", 0.5, 0, 0.1866], ["B", "4i", 0, 0, 0.4287], ["B", "4j", 0.5, 0, 0.3539]], "relaxed_in": "r²SCAN", "starting_structure": "a calculated one from the Materials Project"}, "ground_state": {"method": "r²SCAN", "program": "dft", "energy_above_hull_meV_per_atom": 37, "magnetic_order": "ferromagnetic"}, "notes_on_the_results": {"notes": ["In r²SCAN the crystal has no gap, so any laser would be in resonance.", "A separate calculation of its harmonic spectrum, by frozen waves, found no imaginary mode at its own wavevectors."]}, "run_times": {"this_property": ["r²SCAN finite-difference Γ-point phonons with their ground state (7 atoms, 1,600 k-points, spin-polarised): 3.5 min on 16 vCPUs (AMD EPYC)."]}}